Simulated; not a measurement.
{"step": "SiCl2N(CH3)2* → N(CH3)2* + SiCl2*", "face": "TiSi(210)", "about": "Part of a network of reactions for the thermal atomic layer deposition of TiSi on itself. The slab was cut from the crystal at rev-vdW-DF2's lattice (a = 6.520, b = 3.632, c = 4.994 Å), and is 8.2 Å thick, with its lowest 56% of atoms held and Si outermost. In rev-vdW-DF2 it had the lowest surface energy of 38 endings of 9 low-index faces that aren't polar, each in its smallest cell, at chemical potentials midway between those of the film's equilibria with its two neighbouring solids. In rev-vdW-DF2's tests of this slab with Cl, CO and an adatom, a finer k-mesh than the energies' moved an energy of adsorption by up to 0.005 eV (0.3%), a wider cell (where the site was the same) by 0.006 eV (0.4%), and more held layers by 0.03 eV (1.6%), where the percentages are of those energies' mean size.", "method": "Plane-wave PAW DFT in our DFT code. rev-vdW-DF2 made the structures and vibrations, from starts that learned potentials proposed, and r²SCAN+rVV10, optB88-vdW and RPBE are single points on those structures. optB88-vdW is close kin to rev-vdW-DF2, so their agreement shows little, and RPBE has no dispersion, so it binds large fragments too weakly. A star marks what is adsorbed. Each fragment is alone in its cell on a clean face, where a film that grows is crowded and rough. Energies are electronic, with no zero-point energy unless they say so. The slab is Ti32Si32, with its lowest 36 atoms held, in a cell of 0.97 nm² by 25 Å, with a dipole correction. Its k-mesh is 2×2 shifted for structures and 3×3 shifted for energies, which are extrapolated from a Gaussian smearing of 0.2 eV. Each energy had a search for lower electronic states. rev-vdW-DF2's also tested for a magnet, and the other methods have spin only where it found one. Wavenumbers are with the slab held still, so by the reduced mass the stretch of a bond to one of its atoms is too low, by up to about half where that atom is much the lighter. Reactants and products are each at their lowest found, and apart, from runs that aren't among those timed here. Atoms count as bonded within 1.22 times the sum of their covalent radii plus 0.1 Å, and hollows of different stacking aren't told apart.", "search": "The learned potential PET-MAD began 18 scans and 40 guesses with the bonds half made, and refined the lowest, which it also tried at 24 other places. Another learned potential climbed from 32 copies of the lowest tops. DFT tried 2 of the lowest paths, and a lower one may exist. Moves between sites and conformers are taken to be faster than the step. One calculator jumped between all these structures, which is the likely cause of any warning on its trajectory's energy.", "known_errors": ["Against 15 barriers of small molecules on Ru, Rh, Ir and NiAl, derived from measurements (three are those of functionals that match molecular beams, one of them RPBE), the mean absolute error was 0.41 eV (46% of the mean size) in rev-vdW-DF2, 0.50 (55%) in r²SCAN+rVV10, 0.35 (39%) in optB88-vdW and 0.16 (18%) in RPBE. On average rev-vdW-DF2 put the 7 from the gas 0.56 eV (77%) too low, the 5 splittings on the surface 0.29 eV (31%) too low and the 3 recombinations 0.28 eV (22%) too high. In rev-vdW-DF2, 29 differences between them of over 0.2 eV (0.87 on average) were 58% off, and 86% had the right sign. So rev-vdW-DF2 missed our pass mark (0.2 eV and 25%, with differences under 50% off and 85% right in sign). RPBE met it. Trends between faces are barely tested. No measured case had a halogen, a precursor or a large ligand, or was on Mo or a silicide.", "A random 162 steps were searched again on PET-MAD alone, about three times as hard and from another seed. In rev-vdW-DF2 its top was over 0.1 eV lower (about 14% of a typical barrier) in 24, and that much higher in 11. Only 10 of the lower ones were converged saddles that lead to the products, and those were at most 0.5 eV lower.", "As a test of the program alone, VASP made r²SCAN+rVV10 single points on the same structures for 1099 steps of smaller fragments without spin. Its barriers differed from our DFT code's by a mean 0.004 eV (0.6% of their mean size), and by at most 0.03."], "outcome": "The top is a saddle that was converged on DFT's forces, with a negative curvature along its mode. DFT relaxations from its two sides gave the structures before and after it. Those could stop at 0.05 eV/Å, so either may be a shelf and no true minimum.", "top_above_the_reactants_eV": {"rev-vdW-DF2": 0.72, "r²SCAN+rVV10": 0.86, "optB88-vdW": 0.71, "RPBE": 0.6, "range": "0.26 eV, 36% of their mean size (0.15 eV without RPBE)"}, "reaction_energy_eV": {"rev-vdW-DF2": 0.37, "r²SCAN+rVV10": 0.51, "optB88-vdW": 0.44, "RPBE": 0.45, "range": "0.14 eV, 32% of their mean size (0.14 eV without RPBE)", "signs": "agree"}, "rates": {"about": "By transition-state theory, at kT/h over the highest in free energy of the top and the two sides, with no tunnelling, diffusion or count of equivalent paths. Where two fragments meet, a constant is per site, and is to be multiplied by both coverages. The adsorbate's atoms vibrate harmonically on a rigid slab, with imaginary modes and those under 50 cm⁻¹ raised to that, which understates the entropy of what is loosely bound.", "°C": [200, 300, 400], "forward": {"rev-vdW-DF2_zero_point_change_to_the_top_eV": -0.06, "rev-vdW-DF2_prefactor_over_the_top_at_300_°C_per_s": "2.5e+13", "log10_rate_constant_per_s": {"rev-vdW-DF2": [6.4, 7.7, 8.6], "r²SCAN+rVV10": [4.8, 6.4, 7.5], "optB88-vdW": [6.5, 7.7, 8.6], "RPBE": [7.6, 8.6, 9.4], "range": [2.8, 2.2, 1.9], "range_without_RPBE": [1.7, 1.3, 1.1]}}, "backward": {"rev-vdW-DF2_zero_point_change_to_the_top_eV": -0.02, "rev-vdW-DF2_prefactor_over_the_top_at_300_°C_per_s": "1.1e+13", "log10_rate_constant_per_s": {"rev-vdW-DF2": [9.5, 10.2, 10.6], "r²SCAN+rVV10": [9.4, 10.1, 10.5], "optB88-vdW": [10.3, 10.8, 11.2], "RPBE": [11.6, 11.8, 12.0], "range": [2.2, 1.7, 1.5], "range_without_RPBE": [0.9, 0.7, 0.7]}}}, "in_rev-vdW-DF2": {"apart": {"SiCl2N(CH3)2*": "N to 1 Ti; Si to 2 Ti; Cl to 1 Ti", "N(CH3)2*": "N to 1 Si and 1 Ti", "SiCl2*": "Cl to 1 Ti (×2); Si to 1 Si and 3 Ti"}, "along_the_path": {"before": {"eV_against_the_top_on_the_structures_mesh": -0.72, "parting_N5–Si10_Å": 1.87, "bonded": "N to 1 Ti; Si to 2 Ti; Cl to 1 Ti"}, "top": {"eV_against_the_top_on_the_structures_mesh": 0.0, "parting_N5–Si10_Å": 3.14, "bonded": "N to 1 Ti; Si to 1 Si and 1 Ti; Cl to 1 Ti"}, "after": {"eV_against_the_top_on_the_structures_mesh": -0.06, "parting_N5–Si10_Å": 3.96, "bonded": "N to 1 Ti; Si to 1 Si and 2 Ti; Cl to 1 Ti"}}, "at_the_top": {"bonds_to_the_slab_Å": {"N5–Ti(s)": [1.95], "Si10–Ti(s)": [2.4], "Si10–Si(s)": [2.89], "Cl12–Ti(s)": [2.67]}, "own_bonds_Å": {"C1–N5": 1.46, "N5–C6": 1.46, "Si10–Cl11": 2.1, "Si10–Cl12": 2.21}, "bader_charge_e": -0.83, "bader_charges_e": {"C1": 0.32, "N5": -1.09, "C6": 0.31, "Si10": 1.04, "Cl11": -0.73, "Cl12": -0.72}, "work_function_eV": {"clean": 4.59, "with_it": 4.5}, "d_band_centre_of_the_bonded_atoms_when_clean_eV": 1.03, "largest_move_of_a_slab_atom_Å": 0.42, "wavenumbers_cm-1": "21i 55 64 77 94 113 124 148 165 175 198 214 229 269 343 356 496 510 918 1019 1045 1097 1110 1209 1376 1398 1411 1422 1429 1441 2866 2875 2915 2928 2994 3007", "structure_Å": "C1 0.00 0.00 2.67; H2 -1.02 0.28 2.99; H3 -0.08 -0.90 2.05; H4 0.59 -0.25 3.57; N5 0.62 1.09 1.93; C6 0.75 2.27 2.80; H7 -0.25 2.58 3.16; H8 1.38 2.03 3.67; H9 1.21 3.11 2.26; Si10 3.40 -0.29 1.51; Cl11 3.88 0.57 3.36; Cl12 2.84 -2.30 2.26; Ti(s) 0.83 1.32 0.00; Ti(s) 3.72 0.09 -0.83; Si(s) 5.31 -1.81 -0.04; Ti(s) 3.09 -3.05 -0.28"}}, "run_times": ["a search for a fragment's poses with the learned potential PET-MAD (76 atoms): 428 s on 16 vCPUs (AMD EPYC).", "a search for a step's saddles with the learned potential PET-MAD (76 atoms): 903 s on 16 vCPUs (AMD EPYC).", "rev-vdW-DF2 search for a saddle and its ends in our DFT code, with the learned potential PET-MAD choosing the steps (76 atoms): 398 s on 16 vCPUs (AMD EPYC).", "rev-vdW-DF2 relaxation of a slab in our DFT code (64 atoms): 52 s on 16 vCPUs (Intel Xeon).", "rev-vdW-DF2 single point on a slab in our DFT code, with a search for lower electronic states, 3 runs (64 to 76 atoms): 60 to 675 s each on 16 vCPUs (AMD EPYC, Intel Xeon).", "r²SCAN+rVV10 single point on a slab in our DFT code, with a search for lower electronic states, 2 runs (64 to 76 atoms): 130 to 346 s each on 16 vCPUs (AMD EPYC, Intel Xeon).", "optB88-vdW single point on a slab in our DFT code, with a search for lower electronic states, 2 runs (64 to 76 atoms): 51 to 72 s each on 16 vCPUs (AMD EPYC, Intel Xeon).", "RPBE single point on a slab in our DFT code, with a search for lower electronic states, 2 runs (64 to 76 atoms): 32 to 49 s each on 16 vCPUs (AMD EPYC, Intel Xeon).", "searches for saddles and their ends with a learned potential, and not DFT (76 atoms): 38 s on one shared H100.", "rev-vdW-DF2 force constants of an adsorbate by finite differences in our DFT code, 2 runs (76 atoms): 380 to 529 s each on 16 vCPUs (AMD EPYC)."]}